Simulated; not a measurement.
{"material": "amorphous SiO₂/largely crystalline HfO₂ with an oxide layer of 75% Be and 25% Th", "family": "dipole layers between amorphous silica and largely crystalline hafnia", "design": {"dopant": "Be", "codopant": "Th", "share": 25}, "added_cations_1e14_per_cm2": {"Be": 5.44, "Th": 1.81}, "method": "Learned potentials made this structure. NEP89 quenched the two films, and PET-MAD relaxed them, and then, with every mass set to 25 u, melted the middle of the stack at 5000 K, held it at 3200 K for 4.5 ps, cooled it to 1400 K in 9 ps and then to 100 K, and relaxed it. r²SCAN at 500 eV (PAW, Γ point, dipole correction) then relaxed it for up to 12 steps, towards 0.12 eV/Å. Atoms tagged 0 stayed where the potentials put them, and those tagged 2 moved as one body. The undoped stacks' and crystalline oxides' values were calculated beforehand in the DFT code, with the same PAW files. A threshold shift is the vacuum step of a blank, which is the same stack with a layer of HfO₂, less this stack's.", "check_against_measurements": "This method missed its check: for six elements, differences between mean shifts were 0.32 V off, where 0.25 was allowed and predicting no change gives 0.44. That supports a large change's direction, and not its size. The other quantities are unchecked. No measured shift was compared for Be. No measured shift was compared for Th.", "limits": "There is no silicon channel, gate metal or fixed charge, and the layer was put at the interface by hand. The potentials have no explicit long-range electrostatics. PET-MAD's energies favour large dipoles more than r²SCAN's do, so it probably exaggerates differences between layers. The slab's free faces can set its gap. The melt's height is fixed by an assumed volume for each oxide, which the added thickness mostly repeats.", "note": "This is one small glass. Its step scatters from glass to glass by 0.6 to 1.2 V, depending on the layer, so only the mean of many is a prediction. A state's shares are as the DFT code divides it among the atoms, and another division would give other shares.", "zero_of_the_shifts": "The blank only adds HfO₂ to HfO₂, which should shift nothing, yet its vacuum step lies 0.26 ± 0.05 V from that of the stack with no layer, for an unknown cause. So the zero of these shifts is unsure by about that much, and those from the blank were mostly more negative than the measured ones. This layer's mean shift is negative from the blank and positive from the stack with no layer, so the calculation doesn't show which way it moves a threshold.", "threshold_shift_of_all_cells_V": {"mean": -0.109, "standard_error": 0.065, "cells": 127, "mean_from_the_stack_with_no_layer": 0.157}, "r2SCAN": {"vacuum_step_hafnia_less_silica_eV": -1.133, "slab_gap_eV": 4.519, "highest_filled_state_shares": {"O": 0.92, "Si": 0.03, "Hf": 0.01, "Be": 0.01, "Th": 0.03}, "lowest_empty_state_shares": {"O": 0.38, "Si": 0.0, "Hf": 0.35, "Be": 0.01, "Th": 0.25}, "threshold_shift_V": -0.721, "largest_force_left_eV_per_angstrom": 0.081, "dopants": {"Be": {"effective_coordination_number": 3.13, "oxygen_bond_angstrom": 1.598, "share_of_its_oxygens_on_Si": 0.17, "share_of_its_oxygens_on_Hf": 0.67}, "Th": {"effective_coordination_number": 6.21, "oxygen_bond_angstrom": 2.382, "share_of_its_oxygens_on_Si": 0.25, "share_of_its_oxygens_on_Hf": 0.67}}, "Si_O_Si_bridges": 44, "oxygens_on_one_Si": 8, "O_O_bonds": 0}, "structure_from_the_learned_potentials": {"cell_angstrom": [10.5, 10.5, 28.0], "elements": "O O O O O O O O O O Si O O Si O Si O Si Si Si O O Si O Si Si O O O O O O O O O Si Si Si Si O O O O Si Si Si Si O O O O O O Si O Si Si Si O Si Si O O O Si O O O O O O O Hf O O Hf O O O Hf Hf O Hf O Hf Hf Hf Hf O Hf O O Hf O O O Hf Hf Hf O O O O O O O O O O O O Hf Hf O Hf Hf O O O Hf O O Hf O O O O O Hf O O O O O O Hf O O Hf O O O O Hf O Be Th Be O O Be O O O O Be O O Be Th Be O", "tags": "000000101001100110010111001110000001011111110011010100101011101010111111111211222211112211212122112222211112221211221211111121212122122122112222111111111111111111", "positions_angstrom": [[5.554, 1.892, 6.168], [6.562, 4.452, 5.66], [10.26, 9.547, 7.605], [0.335, 1.472, 8.724], [4.855, 10.169, 7.532], [3.696, 0.195, 5.192], [9.827, 4.201, 11.503], [0.95, 10.071, 5.279], [1.045, 8.726, 12.699], [6.982, 8.707, 7.633], [5.445, 3.518, 6.462], [4.829, 8.288, 15.289], [4.452, 0.758, 11.38], [2.313, 3.588, 6.096], [0.058, 5.784, 7.871], [3.433, 6.975, 9.266], [1.888, 2.251, 15.134], [0.138, 5.9, 6.256], [1.889, 1.726, 8.328], [4.48, 9.296, 14.089], [4.656, 7.613, 8.438], [2.001, 7.734, 8.896], [1.414, 9.156, 14.228], [7.924, 3.78, 9.712], [2.177, 0.62, 5.652], [10.296, 10.442, 8.934], [7.28, 4.094, 12.351], [1.774, 0.522, 11.838], [8.569, 2.004, 11.641], [8.821, 9.131, 5.575], [3.919, 3.954, 6.004], [5.776, 3.847, 8.052], [0.394, 7.495, 5.907], [2.238, 0.575, 7.26], [6.264, 9.827, 5.392], [5.482, 10.01, 11.425], [7.304, 8.705, 6.02], [2.986, 1.434, 11.279], [1.164, 6.289, 8.985], [10.139, 6.35, 12.972], [8.8, 0.17, 9.625], [6.181, 5.651, 9.997], [4.023, 6.923, 10.778], [3.108, 4.259, 12.576], [7.601, 5.665, 6.102], [6.919, 4.729, 8.856], [8.451, 0.452, 11.197], [4.922, 8.968, 12.542], [7.612, 5.646, 7.725], [2.655, 5.514, 8.978], [9.173, 5.46, 5.656], [9.638, 10.251, 12.06], [2.057, 3.175, 7.643], [10.387, 9.056, 6.063], [0.634, 9.612, 10.046], [5.102, 0.3, 6.048], [5.226, 5.933, 11.298], [5.566, 8.991, 8.398], [1.758, 5.012, 12.144], [0.662, 9.881, 11.634], [8.353, 3.586, 11.282], [7.103, 7.134, 5.565], [4.447, 4.541, 11.706], [1.957, 2.213, 5.229], [0.259, 5.489, 11.772], [1.336, 4.87, 5.746], [5.646, 9.385, 9.945], [5.17, 0.229, 14.303], [2.889, 2.684, 12.287], [0.352, 6.298, 10.372], [2.759, 1.717, 9.692], [7.011, 10.469, 11.734], [6.588, 0.937, 15.352], [8.42, 7.079, 19.108], [8.513, 4.615, 18.475], [1.412, 7.289, 21.276], [6.652, 7.295, 17.238], [6.719, 1.958, 17.162], [8.412, 5.924, 22.752], [10.162, 4.624, 22.381], [4.915, 2.04, 21.279], [4.915, 5.921, 22.748], [10.222, 5.665, 18.794], [8.46, 1.828, 19.114], [10.016, 6.438, 14.921], [8.426, 8.402, 17.395], [6.66, 9.873, 22.378], [6.665, 4.628, 22.379], [1.439, 1.318, 19.109], [3.3, 0.568, 18.638], [6.661, 8.401, 20.986], [1.317, 4.558, 18.672], [1.412, 2.039, 21.28], [10.138, 1.562, 16.859], [1.411, 8.729, 22.801], [8.41, 0.671, 22.755], [4.776, 8.248, 17.334], [10.07, 0.613, 18.643], [10.16, 9.875, 22.379], [3.163, 3.15, 20.994], [10.163, 3.151, 20.993], [8.409, 8.73, 22.798], [4.916, 3.481, 22.805], [2.815, 9.446, 17.534], [1.376, 7.126, 19.12], [10.057, 2.547, 14.556], [4.947, 1.846, 19.131], [4.909, 0.671, 22.751], [10.162, 8.4, 20.989], [3.162, 8.402, 20.989], [2.908, 9.686, 14.228], [8.412, 7.289, 21.273], [4.941, 3.174, 17.347], [6.428, 4.558, 16.78], [4.911, 7.289, 21.274], [3.164, 4.624, 22.381], [0.999, 4.845, 15.214], [1.413, 5.92, 22.749], [9.022, 8.345, 15.328], [6.64, 5.763, 18.586], [8.474, 5.214, 15.16], [4.921, 4.539, 18.885], [3.116, 5.518, 18.615], [3.164, 6.935, 17.163], [8.413, 3.482, 22.805], [10.145, 6.741, 17.073], [10.16, 5.872, 20.793], [5.059, 9.814, 18.618], [8.412, 2.038, 21.28], [3.347, 4.389, 16.809], [1.412, 3.478, 22.808], [3.155, 0.623, 20.794], [7.502, 2.674, 14.655], [3.162, 5.874, 20.794], [10.158, 0.622, 20.795], [1.41, 8.062, 17.286], [4.912, 8.729, 22.802], [6.66, 0.623, 20.794], [6.748, 0.512, 18.66], [4.897, 7.038, 19.086], [1.409, 0.67, 22.753], [6.664, 5.873, 20.791], [6.665, 3.151, 20.991], [3.161, 9.876, 22.379], [5.901, 6.347, 12.697], [9.33, 9.778, 14.78], [8.632, 3.368, 16.619], [2.615, 4.733, 15.452], [3.62, 1.565, 16.968], [0.376, 10.308, 14.789], [0.861, 3.354, 14.764], [6.983, 9.939, 16.753], [1.239, 7.852, 15.195], [3.482, 4.669, 14.112], [10.415, 9.354, 17.654], [3.386, 2.089, 15.508], [8.337, 9.792, 18.885], [4.919, 2.697, 15.246], [8.768, 1.902, 14.037], [6.191, 4.673, 14.166], [0.492, 1.384, 15.415], [8.358, 0.428, 14.457]]}, "structure_after_r2SCAN": {"cell_angstrom": [10.5, 10.5, 28.0], "elements": "O O O O O O O O O O Si O O Si O Si O Si Si Si O O Si O Si Si O O O O O O O O O Si Si Si Si O O O O Si Si Si Si O O O O O O Si O Si Si Si O Si Si O O O Si O O O O O O O Hf O O Hf O O O Hf Hf O Hf O Hf Hf Hf Hf O Hf O O Hf O O O Hf Hf Hf O O O O O O O O O O O O Hf Hf O Hf Hf O O O Hf O O Hf O O O O O Hf O O O O O O Hf O O Hf O O O O Hf O Be Th Be O O Be O O O O Be O O Be Th Be O", "tags": "000000101001100110010111001110000001011111110011010100101011101010111111111211222211112211212122112222211112221211221211111121212122122122112222111111111111111111", "positions_angstrom": [[5.554, 1.892, 6.168], [6.562, 4.452, 5.66], [10.26, 9.547, 7.605], [0.335, 1.472, 8.724], [4.855, 10.169, 7.532], [3.696, 0.195, 5.192], [9.992, 4.123, 11.318], [0.95, 10.071, 5.279], [1.2, 8.663, 12.561], [6.982, 8.707, 7.633], [5.445, 3.518, 6.462], [5.082, 8.26, 15.169], [4.453, 0.687, 11.341], [2.313, 3.588, 6.096], [0.058, 5.784, 7.871], [3.438, 6.971, 9.252], [2.136, 2.221, 14.985], [0.138, 5.9, 6.256], [1.889, 1.726, 8.328], [4.68, 9.26, 13.995], [4.656, 7.613, 8.438], [2.021, 7.738, 8.848], [1.62, 9.102, 14.074], [7.932, 3.729, 9.67], [2.177, 0.62, 5.652], [10.296, 10.442, 8.934], [7.476, 4.174, 12.268], [1.764, 0.55, 11.813], [8.704, 1.99, 11.698], [8.821, 9.131, 5.575], [3.919, 3.954, 6.004], [5.776, 3.847, 8.052], [0.394, 7.495, 5.907], [2.238, 0.575, 7.26], [6.264, 9.827, 5.392], [5.554, 10.012, 11.384], [7.304, 8.705, 6.02], [3.013, 1.407, 11.247], [1.193, 6.294, 8.94], [10.238, 6.264, 12.869], [8.815, 0.175, 9.632], [6.239, 5.704, 9.964], [4.028, 6.915, 10.765], [3.235, 4.236, 12.479], [7.601, 5.665, 6.102], [6.919, 4.729, 8.856], [8.518, 0.439, 11.21], [5.081, 8.901, 12.457], [7.612, 5.646, 7.725], [2.674, 5.513, 8.943], [9.173, 5.46, 5.656], [9.687, 10.15, 12.028], [2.057, 3.175, 7.643], [10.387, 9.056, 6.063], [0.682, 9.606, 9.994], [5.102, 0.3, 6.048], [5.265, 5.944, 11.253], [5.566, 8.991, 8.398], [1.879, 4.974, 12.036], [0.724, 9.849, 11.577], [8.484, 3.566, 11.205], [7.103, 7.134, 5.565], [4.538, 4.506, 11.559], [1.957, 2.213, 5.229], [0.376, 5.428, 11.671], [1.336, 4.87, 5.746], [5.744, 9.39, 9.92], [5.344, 0.209, 14.188], [3.001, 2.659, 12.246], [0.413, 6.325, 10.336], [2.781, 1.703, 9.67], [7.05, 10.547, 11.718], [6.8, 0.936, 15.181], [8.742, 7.098, 18.937], [8.817, 4.632, 18.273], [1.741, 7.309, 21.088], [6.973, 7.281, 17.07], [6.986, 1.953, 16.982], [8.74, 5.944, 22.564], [10.491, 4.644, 22.193], [5.243, 2.06, 21.091], [5.243, 5.941, 22.56], [10.521, 5.677, 18.618], [8.781, 1.841, 18.908], [10.231, 6.407, 14.809], [8.731, 8.4, 17.225], [6.989, 9.893, 22.19], [6.993, 4.648, 22.191], [1.758, 1.325, 18.925], [3.609, 0.557, 18.463], [6.989, 8.421, 20.798], [1.611, 4.567, 18.508], [1.74, 2.059, 21.092], [10.433, 1.538, 16.666], [1.739, 8.749, 22.613], [8.738, 0.691, 22.568], [5.103, 8.271, 17.207], [10.396, 0.612, 18.452], [10.488, 9.895, 22.191], [3.492, 3.17, 20.807], [10.491, 3.171, 20.805], [8.738, 8.75, 22.61], [5.244, 3.501, 22.617], [3.14, 9.431, 17.377], [1.695, 7.125, 18.939], [10.305, 2.496, 14.34], [5.246, 1.862, 18.95], [5.237, 0.691, 22.563], [10.491, 8.42, 20.801], [3.49, 8.422, 20.801], [3.107, 9.636, 14.099], [8.74, 7.309, 21.086], [5.2, 3.173, 17.203], [6.682, 4.541, 16.642], [5.24, 7.309, 21.086], [3.492, 4.644, 22.193], [1.192, 4.789, 15.12], [1.741, 5.94, 22.561], [9.261, 8.336, 15.151], [6.944, 5.754, 18.408], [8.712, 5.196, 15.092], [5.209, 4.546, 18.734], [3.406, 5.523, 18.45], [3.489, 6.926, 16.997], [8.741, 3.502, 22.618], [10.433, 6.773, 16.92], [10.488, 5.892, 20.605], [5.365, 9.82, 18.512], [8.741, 2.058, 21.093], [3.597, 4.358, 16.667], [1.74, 3.498, 22.62], [3.483, 0.643, 20.606], [7.734, 2.684, 14.497], [3.491, 5.894, 20.607], [10.486, 0.642, 20.608], [1.734, 8.052, 17.11], [5.24, 8.749, 22.614], [6.988, 0.643, 20.607], [7.046, 0.52, 18.478], [5.226, 7.051, 18.917], [1.738, 0.69, 22.565], [6.992, 5.893, 20.603], [6.993, 3.171, 20.804], [3.489, 9.896, 22.191], [5.936, 6.331, 12.653], [9.54, 9.766, 14.581], [8.906, 3.307, 16.461], [2.806, 4.689, 15.34], [3.925, 1.53, 16.784], [0.59, 10.269, 14.609], [1.09, 3.31, 14.606], [7.183, 9.923, 16.592], [1.486, 7.795, 15.035], [3.635, 4.664, 13.996], [10.752, 9.354, 17.488], [3.644, 2.075, 15.339], [8.646, 9.809, 18.679], [5.169, 2.709, 15.073], [8.973, 1.909, 13.817], [6.388, 4.676, 14.102], [0.74, 1.343, 15.208], [8.568, 0.429, 14.319]]}, "run_times": ["melt and quench of 2 cells with the learned potential PET-MAD, 64 runs (162 atoms): 2,350 to 7,315 s each on 4 vCPUs (AMD EPYC, Intel Xeon).", "r²SCAN relaxation, 128 runs (162 atoms): 141 to 1,270 s each on 16 vCPUs (AMD EPYC, Intel Xeon).", "HSE06 single point, 4 runs (162 atoms): 645 to 1,052 s each on 16 vCPUs (AMD EPYC, Intel Xeon)."]}